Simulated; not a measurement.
{"material": "amorphous Ga₇₁Mg₂₉ oxide", "nominal_atomic_percent": {"Ga": 30.15, "Mg": 12.31, "O": 57.54}, "how_its_cells_were_made": "The learned potential PET-MAD-S 1.6 cooled 6 melts of about 99 atoms (starting temperature 2800 to 3200 K) at 62 to 71 K/ps, with its pressure corrected to DFT's, to 45% of their starting temperature, and then to 300 K in a few ps. VASP, in r²SCAN+rVV10 without spin, then relaxed each glass's atoms and volume at 0 K. Springs kept the hot anions from pairing. So fast a quench leaves more disorder than a real glass has, and the composition may really crystallise or unmix.", "cell": "Number 6 of 6. One cell's values scatter about the glass's.", "atoms_in_the_cell": {"Ga": 30, "Mg": 12, "O": 57}, "structure": {"method": "A learned potential's quench, last relaxed in r²SCAN+rVV10 by our DFT code.", "cubic_cell_side_angstrom": 10.435, "positions_angstrom": {"Ga": [[2.02, 1.08, 7.42], [5.46, 3.74, 6.48], [1.93, 6.6, 8.12], [8.87, 0.41, 2.96], [2.8, 6.77, 0.62], [10.21, 4.22, 8.38], [7.93, 7.93, 2.17], [10.02, 1.19, 5.39], [4.64, 0.08, 3.25], [2.45, 7.17, 4.89], [0.66, 4.16, 3.71], [1.52, 1.34, 2.43], [4.66, 9.71, 6.28], [1.29, 2.52, 10.08], [4.25, 1.98, 0.78], [9.82, 5.6, 0.91], [9.6, 7.14, 4.9], [2.08, 9.93, 0.09], [7.91, 6.16, 6.93], [3.01, 2.29, 4.74], [4.2, 4.41, 9.4], [5.38, 1.11, 8.37], [0.71, 8.08, 2.23], [5.24, 7.27, 2.82], [8.64, 3.66, 5.86], [4.98, 9.17, 0.28], [9.16, 1.21, 8.54], [6.23, 4.84, 1.09], [4.89, 6.75, 6.17], [7.07, 6.87, 10.0]], "Mg": [[1.71, 9.67, 4.72], [9.18, 3.03, 1.13], [7.36, 8.87, 8.02], [2.49, 4.45, 6.42], [7.1, 1.25, 5.99], [9.91, 8.49, 9.87], [7.18, 3.62, 9.25], [7.06, 0.97, 0.88], [6.53, 2.83, 3.34], [10.35, 8.83, 7.1], [3.87, 4.88, 3.44], [7.15, 9.01, 5.1]], "O": [[2.97, 5.86, 9.49], [8.07, 1.97, 2.37], [8.49, 4.35, 7.7], [6.36, 8.58, 9.74], [2.1, 8.28, 3.33], [5.81, 8.24, 6.58], [0.28, 2.39, 8.47], [9.57, 7.74, 3.16], [8.16, 1.91, 9.9], [6.85, 7.79, 3.69], [5.86, 5.45, 9.64], [4.27, 3.57, 4.99], [5.68, 4.41, 2.73], [0.28, 0.46, 3.56], [1.9, 0.74, 9.23], [2.08, 2.97, 3.22], [5.19, 0.58, 10.16], [2.89, 0.67, 1.34], [3.01, 0.63, 4.0], [5.34, 1.52, 2.29], [0.89, 7.98, 8.59], [3.28, 8.52, 10.38], [4.35, 6.63, 4.39], [0.74, 7.78, 5.57], [8.88, 7.22, 0.57], [1.99, 2.49, 6.23], [0.54, 9.36, 0.89], [5.65, 0.04, 4.83], [0.38, 1.9, 1.1], [5.49, 3.23, 0.08], [3.88, 0.63, 7.33], [6.51, 6.81, 1.41], [3.98, 3.97, 7.65], [8.87, 5.52, 5.42], [2.99, 3.14, 10.38], [3.93, 6.2, 1.88], [9.9, 4.56, 2.43], [6.97, 3.08, 5.24], [8.55, 8.06, 6.17], [9.19, 9.81, 8.52], [0.78, 0.09, 6.35], [8.0, 9.77, 1.74], [3.13, 6.42, 6.67], [8.12, 7.05, 8.5], [6.23, 2.62, 7.77], [0.96, 5.17, 7.43], [8.01, 4.57, 0.49], [8.43, 0.21, 4.76], [0.1, 4.3, 10.18], [4.92, 9.06, 2.14], [6.49, 0.04, 7.38], [6.18, 5.49, 6.56], [8.85, 1.8, 6.77], [3.2, 8.85, 5.67], [1.03, 6.62, 1.14], [1.94, 5.28, 4.47], [10.05, 3.01, 4.82]]}}, "density": {"method": "The volume that VASP's r²SCAN+rVV10 gave after the learned potential's quench.", "known_error": "It was 4% from the measured density (root mean square) in 45 oxide glasses and dense films.", "g_per_cm3": 4.82}, "thermal_conductivity": {"method": "Calculated by the harmonic theory of Allen and Feldman, in r²SCAN+rVV10 without spin, by our plane-wave PAW DFT code. That relaxed the cell's atoms again at its volume, to 0.003 eV/Å, and found its force constants by perturbation theory, at 500 eV and Γ. They were interpolated to 4×4×4 wavevectors, with the long-ranged forces of the Born charges. A mode's diffusivity sums its couplings to the others by the heat flux, and we gave that sum's delta function a Gaussian's standard deviation of 1.2 meV, which is four spacings of the lower half of the modes. The modes have Bose–Einstein statistics, and the structure is frozen at every temperature. Anharmonicity, the long free paths of sound waves, any electrons' heat and a film's interfaces are left out.", "known_error": "It usually reads low, and it failed its check on films. For about 55 bulk oxide glasses at room temperature, it gave a median 0.8 of the measured value, and 0.65 to 1.1 for eight in ten. About a quarter of those were measured as diffusivities, which we multiplied by our own heat capacities. For 19 oxide and nitride films the median was 0.8 too, but that range was 0.5 to 1.6, and it predicted the changes between one laboratory's films no better than assuming none. In–Zn and In–Ga–Zn oxides read 0.45 to 0.75, and no oxide of Hf or Zr could be checked. Other temperatures are nearly unchecked, and the cold values can be much lower still, as Si₃N₄'s was at 100 K.", "cautions": ["Some of these results are doubtful; see the notes after them."], "at_300_k_w_per_m_k": 1.04, "along_x_y_and_z_at_300_k_w_per_m_k": [1.04, 1.01, 1.07], "by_temperature_w_per_m_k": {"100 K": 0.534, "150 K": 0.739, "200 K": 0.878, "250 K": 0.973, "300 K": 1.04, "400 K": 1.12, "500 K": 1.17, "600 K": 1.2}, "notes_on_the_results": {"cautions": ["In this cell, halving or doubling the Gaussian changes the value at 100 K by 11%."]}}, "dielectric_response": {"method": "Perturbation theory in r²SCAN+rVV10 by our DFT code, on a shifted 2×2×2 mesh, with the ions' part from the harmonic modes at Γ. One soft mode can dominate that part in a cell.", "known_error": "These weren't themselves checked against measurements. In 356 oxide cells both constants were a median 2% above those of a method in VASP, whose static constant erred by about 25% against measured oxides. That one was 1.6 to 1.8 times too high for five of nine films with much La or Zr, and only 0.4 to 0.6 of the four highest measured constants, those of Nb₂O₅, SrTa₂O₆, LaLuO₃ and a bismuth borate.", "electronic_dielectric_constant": 3.42, "static_dielectric_constant": 10.5, "mean_born_charges_e": {"Ga": 2.89, "Mg": 2.07, "O": -1.96}}, "run_times": ["r²SCAN+rVV10 relaxation, perturbation theory with a field and Allen–Feldman sums in our DFT code (99 atoms): 491 s on 16 vCPUs (AMD EPYC)."]}